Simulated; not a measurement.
{"formula": "Mg6AgIn2", "space_group": "P-62m", "property": "orbital make-up of the electronic states", "method": {"name": "r²SCAN, with Löwdin's projections of the states", "program": "our DFT code", "known_error": "In our tests on 61 crystals, our DFT code and VASP agreed within 0.05 eV on a centre and 1 point on a share nine times in ten, but another choice of orbitals often changes a share by 10 to 60% of itself, and typically moves a centre by 0.1 eV, or by 0.3 for an early metal's d and 0.7 for a metal's p."}, "notes": ["Our DFT code projects the states on free atoms' orbitals, made orthogonal by Löwdin's method, and our own script averages over energy, so counts and shares are approximate.", "A shell's centre is the mean energy of the middle 80% of its filled states, over all its element's atoms, and its marks are the means around their 10% and 90% points. Its count includes its share of the bonds, so a formally empty shell has one too.", "Energies are from the Fermi level, and states are counted down to −12 eV, or −17 for In 5s and In 5p. A shell may have gaps between its marks, so its centre is a mean and needn't be a level. Weight in a distant band can pull a mark far out, and the centre too.", "Densities of states are of both spins, and are converged to about 5%, except beside narrow peaks and in dips. Those at the Fermi level are averaged over about 0.1 eV, so beside a steep edge they take in its tail.", "These states are calculated without spin–orbit coupling, which would split In 5p."], "caution": "Some of these results are doubtful; see the notes after them.", "values": {"filled_shells": {"Ag 4d": {"electrons_per_atom": 9.9, "centre_eV": -5.6, "lower_mark_eV": -5.9, "upper_mark_eV": -5.1}, "In 5s": {"electrons_per_atom": 1.6, "centre_eV": -5.67, "lower_mark_eV": -8.0, "upper_mark_eV": -1.9}, "In 5p": {"electrons_per_atom": 3.4, "centre_eV": -2.61, "lower_mark_eV": -5.7, "upper_mark_eV": -0.6}}, "states_at_the_fermi_level_per_eV_per_atom": 0.35, "mean_states_per_eV_per_atom_in_ranges_from_the_fermi_level": {"−1.5 to 0 eV": 0.34, "−0.3 to 0 eV": 0.3, "0 to 0.3 eV": 0.38, "0 to 1.5 eV": 0.34}, "shares_at_the_fermi_level_percent": {"In 5p": 43, "In 5s": 3, "Ag 4d": 1, "the rest": 53}, "states_at_the_fermi_level_per_eV_per_atom_of_its_element": {"Ag 4d": 0.02, "In 5s": 0.045, "In 5p": 0.68}}, "structure": {"cell": {"a": 8.14, "c": 3.386}, "sites": [["Mg", "3f", 0.3684, 0, 0], ["Mg", "3g", 0.7278, 0, 0.5], ["Ag", "1a", 0, 0, 0], ["In", "2d", "1/3", "2/3", 0.5]], "relaxed_in": "r²SCAN", "starting_structure": "a calculated one from the Alexandria database"}, "ground_state": {"method": "r²SCAN", "program": "our DFT code", "energy_above_hull_meV_per_atom": 0, "magnetic_order": "none"}, "notes_on_the_results": {"notes": ["Within 1.5 eV of the Fermi level the density of states, per eV and atom and averaged over about 0.1 eV, is highest (0.44) at +0.30 eV. Within 1.5 eV of the Fermi level it is lowest (0.28) at +0.80 eV.", "The rest of the states lies in shells that aren't named, such as most elements' outer s, or in no orbital, as between the atoms. At the Fermi level it is so large that the named shells are a poor description. Most metals' empty p shells aren't projected on, so their neighbours' counts and shares take in part of that weight."]}, "run_times": {"this_property": ["Our DFT code, r²SCAN single point with density of states (9 atoms, 275 k-points, 1,900-point k-mesh for the density of states): 20 s on 16 vCPUs (AMD EPYC)."]}}